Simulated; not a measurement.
{"formula": "Sr2YMoO6", "space_group": "C2/m", "property": "altermagnetism and spin splitting", "method": {"name": "r²SCAN+U (U = 2.7 eV on Mo)", "program": "dft", "known_error": "Its classing of a given order agreed with a second analysis for all 137 antiferromagnets in our tests, so it is as sure as the calculated order and structure."}, "notes": ["In the calculated order, spins are opposed in half of the Mo–Mo pairs at 5.78 Å and in half at 5.82 Å. The real crystal's pattern can be another.", "The remaining notes are on the crystal's structure and ground state.", "The gap in r²SCAN+U may be too narrow, but a U on Mo or W can also open a gap in a crystal that is really a metal.", "r²SCAN+U can choose the wrong magnetic order, or give one to a crystal that really has none.", "A U can give moments to a compound with one d electron that really has none, as it does the metal SrVO₃, and VO₂, whose ions really pair."], "values": {"is_altermagnet": false, "largest_spin_moment_within_a_sphere_μB": 0.52}, "structure": {"cell": {"a": 9.956, "b": 5.865, "c": 5.883, "beta": 125.62}, "sites": [["Sr", "4i", 0.2477, 0, 0.7316], ["Y", "2a", 0, 0, 0], ["Mo", "2d", 0, 0.5, 0.5], ["O", "4i", 0.2726, 0, 0.1864], ["O", "8j", 0.049, 0.2604, 0.3128]], "relaxed_in": "r²SCAN+U (U = 2.7 eV on Mo)", "starting_structure": "a calculated one, made by putting other elements into a structure from the Materials Project or the Crystallography Open Database and relaxing it with the learned potential PET-OMat"}, "ground_state": {"method": "r²SCAN+U", "program": "dft", "energy_above_hull_meV_per_atom": 0, "magnetic_order": "antiferromagnetic"}, "notes_on_the_results": {"notes": ["It isn't an altermagnet, since a translation takes one spin's atoms to the other's, which makes the two spins' bands the same at every k-point. None of the orders that were searched is one."]}}